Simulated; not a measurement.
{"formula": "Cs2ZnGe3Se8", "space_group": "P2_12_12_1", "property": "relaxed structure and ground state", "method": {"name": "r²SCAN+rVV10", "program": "dft", "in_general": "The crystal is relaxed with density functional theory in a plane-wave PAW code, using r²SCAN+rVV10, with spin. That is r²SCAN, a meta-GGA functional, with the nonlocal rVV10 term for dispersion forces. DFT starts from a learned potential's guess (PET-MAD or PET-OMat) where that lies near the starting structure, and from the starting structure too where the guess goes far. A few collinear magnetic orders are tried wherever a moment survives, and the relaxation keeps the starting symmetry unless such an order lowers it. All this is at 0 K, for perfectly ordered crystals, without zero-point energy, spin–orbit coupling or a Hubbard U."}, "structure": {"cell": {"a": 7.578, "b": 12.493, "c": 17.674}, "sites": [["Cs", "4a", 0.2462, 0.1837, 0.3488], ["Cs", "4a", 0.2475, 0.1213, 0.9472], ["Zn", "4a", 0.0094, 0.9985, 0.6522], ["Ge", "4a", 0.009, 0.5196, 0.3474], ["Ge", "4a", 0.2368, 0.5519, 0.6782], ["Ge", "4a", 0.2373, 0.5622, 0.017], ["Se", "4a", 0.0037, 0.8947, 0.0478], ["Se", "4a", 0.0062, 0.902, 0.2612], ["Se", "4a", 0.0157, 0.115, 0.7647], ["Se", "4a", 0.0201, 0.1176, 0.5406], ["Se", "4a", 0.2374, 0.3662, 0.6422], ["Se", "4a", 0.2406, 0.1282, 0.1505], ["Se", "4a", 0.2402, 0.374, 0.8444], ["Se", "4a", 0.2401, 0.3766, 0.0521]], "relaxed_in": "r²SCAN+rVV10", "starting_structure": "a measured one from the Crystallography Open Database", "before_relaxation": {"space_group": "P2_12_12_1", "cell": {"a": 7.576, "b": 12.619, "c": 17.654}, "sites": [["Cs", "4a", 0.2452, 0.1851, 0.3484], ["Cs", "4a", 0.2486, 0.1255, 0.9464], ["Zn", "4a", 0.0125, 0.9973, 0.6516], ["Ge", "4a", 0.0114, 0.5195, 0.3476], ["Ge", "4a", 0.2362, 0.549, 0.679], ["Ge", "4a", 0.2377, 0.5607, 0.0168], ["Se", "4a", 0.003, 0.8973, 0.0482], ["Se", "4a", 0.0045, 0.9037, 0.2612], ["Se", "4a", 0.0162, 0.1115, 0.7648], ["Se", "4a", 0.0212, 0.1159, 0.5392], ["Se", "4a", 0.2362, 0.367, 0.6411], ["Se", "4a", 0.2372, 0.1281, 0.1502], ["Se", "4a", 0.2383, 0.3751, 0.8447], ["Se", "4a", 0.241, 0.379, 0.0536]]}}, "values": {"volume_Å3_per_atom": 29.88, "density_g_per_cm3": 4.69, "formation_energy_eV_per_atom": -0.763, "cohesive_energy_eV_per_atom": 3.41, "band_gap_eV": 1.71, "least_direct_gap_eV": 1.71, "magnetic_order": "none"}, "measured": ["Measured at an unlisted temperature: a = 7.576 Å, b = 12.619 Å and c = 17.654 Å (Morris et al., Chemistry of Materials, 2013; COD 4001807). The relaxed volume is 0.9% smaller. In the measured cell, the relaxed fractional coordinates put every atom within 0.06 Å of its measured place."], "notes_on_the_results": {"notes": ["Relaxed Cs₂ZnGe₃Se₈: space group P2_12_12_1, 56 atoms in the primitive cell, 29.88 Å³ per atom, 4.69 g/cm³", "Neighbours: Cs1 has 11 Se at 3.57 to 4.40 Å, 1 Cs at 4.19 Å and 5 Ge at 4.35 to 4.62 Å [2 more Se at 5.12 to 5.19 Å]. Cs2 has 9 Se at 3.60 to 3.84 Å. Zn has 4 Se (1 at 2.45, 1 at 2.46 and 2 at 2.47 Å) [ZnSe₄ tetrahedron, angles 101 to 115°]. Ge1, Ge2 and Ge3 have 4 Se at 2.30 to 2.42 Å [GeSe₄ tetrahedron, angles 96 to 117°]. Se1, Se2 and Se8 have 2 Ge at 2.38 to 2.42 Å (83 to 101° apart) and 3 Cs at 3.69 to 4.25 Å. Se3 has 1 Ge at 2.30 Å, 1 Zn at 2.46 Å (Ge–Se–Zn 98°) and 3 Cs (1 at 3.67, 1 at 3.81 and 1 at 4.40 Å). Se4 has 1 Ge at 2.31 Å, 1 Zn at 2.47 Å (Ge–Se–Zn 98°) and 3 Cs (1 at 3.78, 1 at 3.84 and 1 at 3.89 Å). Se5 has 2 Ge at 2.40 and 2.41 Å (83° apart) and 2 Cs at 3.78 and 3.91 Å. Se6 has 1 Ge at 2.33 Å, 1 Zn at 2.47 Å (Ge–Se–Zn 104°) and 2 Cs at 3.57 and 3.60 Å. Se7 has 1 Ge at 2.32 Å, 1 Zn at 2.45 Å (Ge–Se–Zn 106°) and 1 Cs at 3.64 Å. The shortest Ge–Ge distance is 3.19 Å and Zn–Ge 3.59 Å.", "Formation energy: −0.763 eV per atom, from bcc Cs (space group Im-3m), hcp Zn (space group P6_3/mmc), Ge (space group Fd-3m) and trigonal Se (space group P3_121).", "Magnetism: no moments survive from a start with parallel spins.", "Band gap (r²SCAN+rVV10): 1.71 eV, direct, at a point near k = (0, 0.17, 0). Here k is in the reciprocal axes of the conventional cell."]}, "run_times": {"this_calculation": ["The learned potential PET-MAD, first guess at the structure, which DFT may not use (56 atoms): 11 s on 4 vCPUs (Intel Xeon).", "r²SCAN+rVV10 single point, 2 runs (56 atoms): 46 s (6 k-points, spin-polarised) and 81 s (45 k-points) on 16 vCPUs (AMD EPYC).", "r²SCAN+rVV10 relaxation (56 atoms, 6 k-points, 6 steps): 73 s on 16 vCPUs (AMD EPYC).", "r²SCAN+rVV10 single point with band energies, 2 runs (56 atoms, 8 k-points): 2.4 min (bands at 34 k-points) and 2.6 min (bands at 28 k-points) on 16 vCPUs (AMD EPYC).", "Together these used 2.2 vCPU-hours."]}}